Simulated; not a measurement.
{"formula": "Rb2TlPuSe4", "space_group": "P2/m", "property": "electric field gradients and quadrupole couplings", "method": {"name": "r²SCAN+rVV10", "program": "dft", "known_error": "In our tests on 74 crystals, none a known magnet or with a U, 83 quadrupole couplings lay typically 10% from the measured ones, but small ones can be far off, and in four salts with nearly degenerate d orbitals Fe's Mössbauer splittings were mostly 1.6 to 3 times too large."}, "notes": ["The gradients are for atoms at rest. Vzz is the tensor's principal value of largest size. A coupling is the size of eQVzz/h, for the isotope's tabulated quadrupole moment Q (Stone, IAEA, INDC(NDS)-0833, 2021). A site's number counts its element's sites in the structure's order.", "Spin–orbit coupling is left out, which can move the gradients at and beside Tl and Pu. In our tests it moved some heavy elements' by next to nothing, and Bi's in Bi₂Se₃ by over half.", "We haven't compared a gradient at Tl with measurement, so the known error doesn't cover it.", "The gradients are those of the magnetic state, whose order, uneven filling of the orbitals or slight distortion can give a site a gradient or an asymmetry that the structure's symmetry forbids. Where it makes a site's atoms differ, the largest is given. An NQR line leaves out the hyperfine field of that order, which would split it.", "The remaining notes are on the crystal's structure and ground state.", "A partly filled 5f shell has several states in r²SCAN, and a calculation can end in one that is up to 0.1 eV per atom above the lowest, with another gap and another ranking of the magnetic orders.", "r²SCAN puts the filled 5f levels of plutonium too high and the empty ones too low, which can close a gap, and then makes its magnetic order unreliable.", "r²SCAN+rVV10 can give a metal moments that are too large, or that the real one lacks, and can choose the wrong order."], "caution": "Some of these results are doubtful; see the notes after them.", "values": {"sites": {"Rb1": {"Vzz_1e21_V_per_m2": -4.58, "asymmetry": 0.1, "Vzz_axis": "at 43° to its shortest bond (to Se)", "isotope": "87Rb", "quadrupole_coupling_size_MHz": 14.8, "highest_NQR_line_MHz": 7.4}, "Rb2": {"Vzz_1e21_V_per_m2": -5.7, "asymmetry": 0.03, "Vzz_axis": "at 37° to its shortest bond (to Se)", "isotope": "87Rb", "quadrupole_coupling_size_MHz": 18.4, "highest_NQR_line_MHz": 9.2}, "Tl": {"Vzz_1e21_V_per_m2": 9.43, "asymmetry": 0.28}, "Pu": {"Vzz_1e21_V_per_m2": null}, "Se1": {"Vzz_1e21_V_per_m2": -14.7, "asymmetry": 0.59}, "Se2": {"Vzz_1e21_V_per_m2": 7.44, "asymmetry": 0.05}}}, "structure": {"cell": {"a": 7.482, "b": 4.26, "c": 8.262, "beta": 107.92}, "sites": [["Rb", "1a", 0, 0, 0], ["Rb", "1e", 0.5, 0.5, 0], ["Tl", "1f", 0, 0.5, 0.5], ["Pu", "1g", 0.5, 0, 0.5], ["Se", "2m", 0.2415, 0, 0.6958], ["Se", "2n", 0.2804, 0.5, 0.2991]], "relaxed_in": "r²SCAN+rVV10", "starting_structure": "a calculated one from the Alexandria database"}, "ground_state": {"method": "r²SCAN+rVV10", "program": "dft", "energy_above_hull_meV_per_atom": 69, "magnetic_order": "ferromagnetic", "kind_of_order_is_decided_in_this_method": false}, "notes_on_the_results": {"notes": ["In 10²¹ V/m², Vzz comes out as +24.3 (asymmetry 0.67) at Pu. That isn't given as a value, since the f shell may be partly filled, and this calculation can't be relied on for which of its orbitals are filled.", "At Tl, Se1 and Se2, a coarser mesh of k-points may change the gradient by up to a quarter, or by 0.04 × 10²¹ V/m² where it is small.", "The remaining notes are on the crystal's structure and ground state.", "The ground state's moments on plutonium are the spins alone, without the orbital moments that spin–orbit coupling brings. The real moments on plutonium, and their order, may be quite different, or they may vanish.", "The magnetic order is undecided, since the lowest states are too close to rank with confidence.", "Spin–orbit coupling takes the ground state's density of states at the Fermi level from 0.29 to 0.53 per eV per atom. So large a change may come from a sharp peak, and is then unreliable."]}, "run_times": {"this_property": ["r²SCAN+rVV10 single point with electric field gradients, 2 runs (8 atoms, spin-polarised): 88 s (756 k-points) and 7.0 min (1,584 k-points) on 16 vCPUs."]}}